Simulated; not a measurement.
{"formula": "AgInSeS", "space_group": "I2_12_12_1", "property": "surface energy and band edges", "of": {"face": "(1 1 0)", "terminations": ["AgInSe2, with S at 2.03 Å beneath it as cut", "S, with AgIn at 0.09 Å beneath it as cut"]}, "method": {"name": "r²SCAN+rVV10 on a slab, with HSE06 for the band edges that are marked so", "program": "dft", "known_error": "In our tests on ten faces, ionisation energies were on average 0.4 eV off in HSE06 and 0.8 in r²SCAN, and up to 1.1 and 1.7 too low (MgO), and seven faces' affinities 0.3 and 0.4 eV off on average, and up to 0.9 and 1.2; the surface energy is untested."}, "notes": ["The cut breaks 2.0 Ag–S (2.52 Å), 2.0 Ag–Se (2.67 Å), 2.0 In–S (2.49 Å) and 2.0 In–Se (2.58 Å) bonds per nm², for the two new faces together.", "The slab's two sides differ, so its energy and stress are their means, and any pair of numbers is in the order of the terminations.", "The slab is bare and stoichiometric. A learned potential (PET-OMat) chose its cut and starting positions, from which r²SCAN+rVV10 relaxed it, with its middle held. A reconstruction may have been missed.", "The remaining notes are on the crystal's structure and ground state.", "r²SCAN+rVV10 puts Cu's and Ag's filled d levels too high, so such a compound's gap is typically 0.6 to 1.1 eV too narrow, and can close."], "structure": {"cell": {"a": 5.875, "b": 6.081, "c": 11.544}, "sites": [["Ag", "4c", 0, 0.25, 0.1054], ["In", "4c", 0, 0.25, 0.6253], ["Se", "4a", 0.757, 0, 0.25], ["S", "4b", 0.25, 0.9792, 0]], "relaxed_in": "r²SCAN+rVV10", "starting_structure": "a calculated one from the Materials Project", "slab": {"atoms": 40, "thickness_A": 21.1, "surface_cell": {"a": 7.16, "b": 7.15, "gamma": 107.6}}}, "values": {"mean_surface_energy_J_per_m2": 0.51, "ionisation_energy_eV": [5.75, 5.81], "electron_affinity_eV": [5.13, 5.19], "ionisation_energy_hse06_eV": [6.14, 6.2], "electron_affinity_hse06_eV": [4.91, 4.97], "mean_tensile_surface_stress_averaged_over_directions_N_per_m": 0.5, "outer_atoms_move_out_from_slab_middle_A": [{"Se": {"least": 0.0, "greatest": 0.58}, "Ag": -0.68, "In": -0.58}, {"S": 0.32}]}, "ground_state": {"method": "r²SCAN+rVV10", "program": "dft", "energy_above_hull_meV_per_atom": 5, "magnetic_order": "none"}, "run_times": {"this_property": ["The learned potential PET-OMat, first guess at the structure, which DFT may not use (8 atoms): 13 s on 4 vCPUs (AMD EPYC).", "The learned potential PET-OMat, screening and relaxations of candidate slabs, 3 runs (at most 128 atoms): from 22 s (1 face) to 5.1 min (14 faces) on 16 vCPUs, summing to 6.2 min.", "r²SCAN+rVV10 single point, 12 runs (cell with vacuum): from 9 s (24 atoms, 9 k-points) to 43 s (40 atoms, 16 k-points) on 16 vCPUs, summing to 5.5 min.", "r²SCAN+rVV10 single point, 3 runs (8 atoms): from 24 s (128 k-points) to 34 s (140 k-points) on 4 vCPUs (AMD EPYC), summing to 86 s.", "r²SCAN+rVV10 relaxation in a fixed cell, 6 runs (16 k-points, cell with vacuum): from 23 s (24 atoms, 5 steps) to 58 s (32 atoms, 6 steps) on 16 vCPUs (AMD EPYC), summing to 4.4 min.", "r²SCAN+rVV10 single point with band energies, 3 runs (cell with vacuum): from 51 s (32 atoms, 20 k-points, bands at 20 k-points) to 74 s (40 atoms, 16 k-points, bands at 20 k-points) on 16 vCPUs (AMD EPYC), summing to 3.1 min.", "r²SCAN+rVV10 single point with band energies, 2 runs (8 atoms, bands at 1 k-point): 11 s (75 k-points) and 17 s (5×5×5 k-mesh) on 4 vCPUs (AMD EPYC).", "HSE06 single point with band energies (8 atoms, 75 k-points, bands at 1 k-point): 27 s on 16 vCPUs (AMD EPYC).", "HSE06 single point, 3 runs (24 atoms, 9 k-points, cell with vacuum): 48 to 91 s each on 16 vCPUs (AMD EPYC), summing to 3.3 min.", "Together these used 6.3 vCPU-hours.", "These runs were for 3 cuts of its faces together."]}}